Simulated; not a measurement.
{"formula": "FeP3O9", "space_group": "Cc", "property": "surface energy and band edges", "of": {"face": "(0 1 0)", "termination": "FeO, with O at 0.25 Å beneath it as cut"}, "method": {"name": "r²SCAN+U (U = 2.5 eV on Fe) on a slab, with HSE06 for the band edges that are marked so", "program": "dft", "known_error": "Magnets with a gap are untested, and on ten faces of other crystals ionisation energies were on average 0.8 eV too low in r²SCAN and 0.4 eV off in HSE06, and up to 1.7 and 1.1 too low. No slab in those tests had a U."}, "notes": ["The cut parts groups that share a corner in the crystal, and leaves the bridging O on only one of them. Such a face may bond again in a way that wasn't found, and lie much lower.", "The slab was started in the crystal's magnetic order, and no other was tried at the face.", "The band edges are the crystal's own, and leave out the face's states in the gap.", "The moments are sizes, for each element's outermost atoms, however deep those lie. Each is within a sphere whose radius is about 0.4 of its atom's shortest bond, so a change in that bond at the face changes the value by that alone.", "The cut breaks 6.0 Fe–O (1.99 to 2.00 Å) and 4.0 P–O (1.58 to 1.60 Å) bonds per nm², for the two new faces together.", "With a U, the d or f electrons at a face may have several states, and no other was sought.", "The slab is bare and stoichiometric. A learned potential (PET-OMat) chose its cut and starting positions, from which r²SCAN+U relaxed it, with its middle held. A reconstruction may have been missed.", "The remaining notes are on the crystal's structure and ground state.", "In our tests on oxides, the gap in r²SCAN with a U missed measured ones by 0.5 eV on average, and was about as often too wide as too narrow.", "r²SCAN+U can choose the wrong magnetic order, or give one to a crystal that really has none."], "caution": "Some of these results are doubtful; see the notes after them.", "values": {"surface_energy_J_per_m2": 1.33, "ionisation_energy_eV": 9.5, "electron_affinity_eV": 6.4, "ionisation_energy_hse06_eV": 10.41, "electron_affinity_hse06_eV": 6.14, "gap_at_face_eV": 0.95, "filled_surface_states_above_valence_top_eV": 1.3, "empty_surface_states_below_conduction_bottom_eV": 0.85, "tensile_surface_stress_averaged_over_directions_N_per_m": 0.2, "outer_atoms_move_out_from_slab_middle_A": {"O": 0.17, "Fe": -0.67}, "moment_within_spheres_of_topmost_atoms_μB": {"Fe": 3.52}, "their_moment_within_spheres_in_the_crystal_μB": {"Fe": 4.11}}, "structure": {"cell": {"a": 13.205, "b": 19.171, "c": 9.456, "beta": 126.96}, "sites": [["Fe", "4a", 0, 0.0786, 0], ["Fe", "4a", 0.0022, 0.4108, 0.0027], ["Fe", "4a", 0.4811, 0.2564, 0.9662], ["P", "4a", 0.1295, 0.1949, 0.3043], ["P", "4a", 0.131, 0.1365, 0.8134], ["P", "4a", 0.1442, 0.4728, 0.8358], ["P", "4a", 0.2245, 0.3552, 0.708], ["P", "4a", 0.2522, 0.3136, 0.256], ["P", "4a", 0.266, 0.0206, 0.7769], ["P", "4a", 0.3479, 0.1379, 0.6556], ["P", "4a", 0.352, 0.1989, 0.1529], ["P", "4a", 0.3627, 0.469, 0.6765], ["O", "4a", 0.0184, 0.2132, 0.3006], ["O", "4a", 0.0314, 0.1084, 0.8261], ["O", "4a", 0.0477, 0.4644, 0.8683], ["O", "4a", 0.0883, 0.1688, 0.6427], ["O", "4a", 0.1004, 0.1622, 0.1405], ["O", "4a", 0.1265, 0.4691, 0.2187], ["O", "4a", 0.1294, 0.3073, 0.565], ["O", "4a", 0.1329, 0.3365, 0.0843], ["O", "4a", 0.1511, 0.0141, 0.1232], ["O", "4a", 0.1523, 0.401, 0.761], ["O", "4a", 0.2168, 0.1435, 0.4647], ["O", "4a", 0.2163, 0.1912, 0.9675], ["O", "4a", 0.2209, 0.26, 0.3548], ["O", "4a", 0.232, 0.0772, 0.8652], ["O", "4a", 0.2622, 0.4079, 0.6158], ["O", "4a", 0.2813, 0.4763, 0.021], ["O", "4a", 0.3329, 0.0625, 0.709], ["O", "4a", 0.3348, 0.2712, 0.2159], ["O", "4a", 0.3383, 0.3672, 0.3875], ["O", "4a", 0.3399, 0.3254, 0.8723], ["O", "4a", 0.3546, 0.1903, 0.7773], ["O", "4a", 0.3654, 0.0225, 0.4297], ["O", "4a", 0.3743, 0.1428, 0.2775], ["O", "4a", 0.3958, 0.5013, 0.3451], ["O", "4a", 0.4514, 0.21, 0.1268], ["O", "4a", 0.4544, 0.1377, 0.6417], ["O", "4a", 0.4718, 0.4462, 0.6792]], "relaxed_in": "r²SCAN+U (U = 2.5 eV on Fe)", "starting_structure": "a measured one from the Crystallography Open Database", "slab": {"atoms": 234, "thickness_A": 28.8, "surface_cell": {"a": 9.46, "b": 10.66, "gamma": 98.2}}}, "ground_state": {"method": "r²SCAN+U", "program": "dft", "energy_above_hull_meV_per_atom": 0, "magnetic_order": "antiferromagnetic"}, "notes_on_the_results": {"notes": ["Relaxing moves O atoms by up to 3.6 Å, so the values are of a face that has rearranged, and may no longer end as it was cut.", "The face's states suggest that broken P–O bonds are left dangling, and a face that rebonds can have a far lower energy and other band edges.", "Another cut of this face, which the learned potential puts about as low or lower, wasn't calculated to the end or failed a check."]}, "run_times": {"this_property": ["The learned potential PET-OMat, first guess at the structure, which DFT may not use (78 atoms): 33 s on 4 vCPUs (AMD EPYC).", "The learned potential PET-OMat, screening and relaxations of candidate slabs, 10 runs: from 10 s (at most 96 atoms) to 22 min (at most 200 atoms, 10 faces) on 16 vCPUs, summing to 55 min.", "r²SCAN+U single point, 12 runs (spin-polarised): from 7.2 min (78 atoms, 240 k-points) to 75 min (234 atoms, 36 k-points, cell with vacuum) on 32 vCPUs, summing to 7.3 h.", "r²SCAN+U single point, 16 runs (spin-polarised): from 44 s (78 atoms, 12 k-points) to 37 min (156 atoms, 25 k-points, cell with vacuum) on 16 vCPUs (AMD EPYC), summing to 2.6 h.", "r²SCAN+U single point (78 atoms, 216 k-points, spin-polarised): 14 min on 16 vCPUs (Intel Xeon).", "r²SCAN+U single point (78 atoms, 240 k-points, spin-polarised): 21 s on one H100 GPU.", "r²SCAN+U single point, 2 runs (spin-polarised): 5.2 min (78 atoms, 252 k-points) and 28 min (156 atoms, 36 k-points, cell with vacuum) on 32 vCPUs (AMD EPYC).", "r²SCAN+U relaxation in a fixed cell (156 atoms, 4 k-points, spin-polarised, cell with vacuum, 8 steps): 8.0 min on 16 vCPUs (AMD EPYC).", "r²SCAN+U relaxation in a fixed cell (156 atoms, 16 k-points, spin-polarised, cell with vacuum, 9 steps): 17 min on 32 vCPUs (AMD EPYC).", "r²SCAN+U relaxation in a fixed cell, 4 runs (spin-polarised, cell with vacuum): from 15 min (234 atoms, 9 k-points, 11 steps) to 83 min (234 atoms, 16 k-points, 19 steps) on 32 vCPUs (AMD EPYC), summing to 2.8 h.", "r²SCAN+U relaxation in a fixed cell, 2 runs (156 atoms, 4 k-points, spin-polarised, cell with vacuum): 14 min (14 steps) and 16 min (25 steps) on 16 vCPUs (AMD EPYC).", "r²SCAN+U single point with band energies, 2 runs (234 atoms, bands at 14 k-points, spin-polarised, cell with vacuum): 32 min (25 k-points) and 55 min (36 k-points) on 32 vCPUs.", "r²SCAN+U single point with band energies, 3 runs (spin-polarised): from 28 s (78 atoms, 6 k-points, bands at 1 k-point) to 18 min (234 atoms, 9 k-points, bands at 14 k-points, cell with vacuum) on 16 vCPUs (AMD EPYC), summing to 20 min.", "HSE06 single point, 2 runs (spin-polarised): 82 s (78 atoms, 6 k-points) and 18 min (156 atoms, 4 k-points, cell with vacuum) on 32 vCPUs.", "HSE06 single point (156 atoms, 4 k-points, spin-polarised, cell with vacuum): 16 min on 16 vCPUs (AMD EPYC).", "Together these used 487 vCPU-hours and 21 s of an H100.", "These runs were for 9 cuts of its faces together."]}}